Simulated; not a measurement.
{"material": "Ti₂Ga₃ on β-Ga₂O₃(001)", "family": "contacts to zinc oxide and gallium oxide", "design": {"semiconductor": "beta-Ga2O3", "face": "(001)", "contact": "Ti2Ga3"}, "name": "Ti₂Ga₃ on β-Ga₂O₃(001)", "semiconductor": "beta-Ga2O3", "semiconductor_face": "(001)", "contact": "Ti2Ga3", "contact_structure": "relaxed from COD 1522704", "contact_space_group": "P4/m", "spin": "none, so any magnetic order is left out", "terminating_element": null, "segregated_element": null, "method": "Periodic cells of alternating semiconductor and contact, each with two interfaces and its own orientation of the contact, which takes the strain. The learned potential PET-MAD chose each cell's endings and arrangement. The DFT code then relaxed all but the semiconductor's middle in r²SCAN (PAW, 480 eV). A barrier joins r²SCAN's Fermi level to the bulk's HSE06 band edges through the electrostatic potential in that middle. It and the interface energy are means of the cell's two interfaces. The interface energy is against the bulk semiconductor and the strained contact, whose strain energy is the learned potential's, at the chemical potentials given, which are in the middle of any range that is left free, and against the pure element for any added atoms. That with no reservoir has each cell at the potentials that favour it least, of those that the two crystals allow. A relaxation has settled once its forces are under 0.12 eV/Å and the next step promises under 0.03 eV, or once they are under 0.35 eV/Å and two steps have gained under 0.03 eV.", "check_against_measurements": {"summary": "This method failed its comparison with measurements on such contacts. Against published electron barriers of 28 contacts on ZnO and β-Ga₂O₃, it was 0.57 eV off (root mean square), and 0.28 eV too low on average. The difference between two contacts was 0.75 eV off, which is worse than the 0.25 eV of predicting none, as it makes barriers vary with the metal far more than measured ones do. Compounds and interface energies are unchecked. That comparison came before the search was made to favour stoichiometric faces, and a rerun of most of its cases was still worse than predicting none. The calculated gaps of ZnO and β-Ga₂O₃ are only 2.50 and 4.19 eV, against a measured 3.35 (as quoted in Allen's thesis, University of Canterbury, 2008) and 4.88 (as quoted by Mock et al., Physical Review B 96, 245205, 2017), so hole barriers are probably too low. So these values are this method's, and aren't known to be a real contact's.", "properties": {}}, "notes": ["every interface is clean and at 0 K; the search lets the outer 3 to 4 Å of each crystal mix, which for a reactive metal can take up most or all of the contact, as that may be only 11 Å thick", "the search is short and can miss the lowest arrangement, and the barriers have no image lowering or band bending", "the k-mesh is shifted to leave out the zone's centre, so states at a band's very edge aren't sampled; a negative barrier means that the Fermi level lies in the band, and its size is rough", "in choosing the cells, any more or less O than a stoichiometric face has was priced at whichever end of the semiconductor's range of chemical potentials favours it least"], "caution": "Some of these results are doubtful; see the notes after them.", "electron_barrier_eV": 0.0, "hole_barrier_eV": 4.18, "hse06_band_gap_eV": 4.19, "interface_energy_J_per_m2": -0.13, "interface_energy_with_no_reservoir_J_per_m2": 0.54, "values_are": "means over the cells", "cells_without_a_result": 0, "barrier_standard_error_eV": 0.14, "barrier_standard_error_is": "from the 0.27 eV by which such a contact's cells usually scatter", "chemical_potentials_against_the_elements_eV": {"Ga": -0.43, "O": -3.19, "Ti": -0.64}, "cells": [{"contact_face": "(001)", "contact_strains_percent": [-1.8, -2.6], "area_angstrom2": 74.5, "formula": "Ga101O108Ti31", "electron_barrier_eV": -0.08, "hole_barrier_eV": 4.26, "interface_energy_J_per_m2": -0.18, "rough_electron_barriers_at_the_semiconductors_upper_and_lower_faces_from_the_field_in_its_middle_eV": [0.04, -0.2], "k_mesh": [4, 2, 1], "largest_force_eV_per_angstrom": 0.073, "relaxation_settled": true, "thickest_mixed_layer_angstrom": 0.6, "contact_atoms": 68, "contact_atoms_over_3.6_angstrom_from_the_semiconductors": 34, "structure_from_the_learned_potential": {"lattice_angstrom": [[-6.077, 0.0, 0.0], [0.0, -12.256, 0.0], [0.852, -2.76, 38.43]], "species": ["Ga", "Ga", "Ga", "Ga", "Ga", "Ga", "Ga", "Ga", "Ga", "Ga", "O", "Ti", "Ti", "Ti", "Ti", "Ti", "O", "Ti", "Ti", "Ga", "O", "O", "O", "O", "O", "O", "O", "O", "O", "Ga", "Ga", "Ga", "Ga", "O", "O", "O", "Ga", "Ga", "Ga", "Ga", "O", "O", "O", "O", "O", "O", "O", "O", "Ga", "Ga", "Ga", "Ga", "O", "O", "O", "O", "Ga", "Ga", "Ga", "Ga", "O", "O", "O", "O", "O", "O", "O", "O", "Ga", "Ga", "Ga", "Ga", "O", "O", "O", "O", "Ga", "Ga", "Ga", "Ga", "O", "O", "O", "O", "O", "O", "O", "O", "Ga", "Ga", "Ga", "Ga", "O", "O", "O", "O", "Ga", "Ga", "Ga", "Ga", "O", "O", "O", "O", "O", "O", "O", "O", "Ga", "Ga", "Ga", "Ga", "O", "O", "O", "O", "Ga", "Ga", "Ga", "Ga", "O", "O", "O", "O", "O", "O", "O", "O", "Ga", "Ga", "Ga", "Ga", "O", "O", "O", "O", "Ga", "Ga", "Ga", "Ga", "O", "O", "O", "O", "O", "O", "O", "O", "Ga", "Ga", "Ga", "Ga", "O", "O", "O", "O", "Ga", "Ga", "Ga", "Ga", "O", "O", "O", "O", "O", "O", "O", "O", "Ga", "Ga", "Ga", "Ga", "O", "O", "O", "O", "Ga", "Ga", "Ga", "Ga", "O", "O", "O", "O", "O", "O", "O", "O", "Ti", "Ti", "Ti", "Ti", "O", "O", "Ti", "Ti", "Ti", "Ga", "Ti", "Ga", "Ga", "Ga", "Ga", "Ga", "Ga", "Ga", "Ga", "Ga", "Ga", "Ga", "Ti", "Ti", "Ti", "Ti", "Ti", "Ti", "Ti", "Ti", "Ga", "Ga", "Ga", "Ga", "Ga", "Ga", "Ga", "Ga", "Ga", "Ga", "Ga", "Ga", "Ti", "Ti", "Ti", "Ti", "Ti", "Ti", "Ti", "Ti", "Ga", "Ga"], "cartesian_positions_angstrom": [[-6.086, -10.585, -15.278], [-1.28, -0.724, -15.19], [-2.488, -3.282, -15.046], [-2.379, -9.43, -15.038], [-4.899, -1.921, -15.024], [-3.666, -11.762, -14.996], [-4.853, -8.165, -14.925], [-1.09, -6.904, -14.845], [-0.042, -4.432, -14.8], [-3.697, -5.635, -14.767], [-0.857, -0.569, -13.174], [-4.234, -3.413, -13.028], [-0.6, -9.14, -13.028], [-1.131, -2.49, -13.001], [-3.755, -9.597, -12.793], [-5.411, -6.464, -12.593], [-5.481, -10.646, -12.589], [-5.016, -0.186, -12.518], [-2.483, -6.562, -12.49], [-2.125, -11.547, -12.444], [-2.744, -2.574, -11.957], [-2.183, -8.382, -11.881], [-5.598, -2.38, -11.874], [-5.107, -8.281, -11.813], [-5.898, -5.919, -10.83], [-2.85, -5.903, -10.79], [-1.701, -12.243, -10.675], [-4.7, -0.105, -10.673], [-3.374, -9.976, -10.123], [-2.826, -2.785, -10.091], [-1.851, -8.937, -10.076], [-4.899, -8.904, -10.06], [-5.848, -2.774, -10.051], [-0.312, -9.95, -9.959], [-1.301, -3.771, -9.916], [-4.349, -3.799, -9.917], [-1.362, -5.663, -9.553], [-4.428, -5.675, -9.545], [-0.172, -11.859, -9.53], [-3.174, -11.881, -9.512], [-1.508, -7.551, -8.922], [-4.536, -7.547, -8.886], [-3.061, -1.483, -8.816], [-0.027, -1.454, -8.805], [-6.03, -5.518, -8.157], [-2.99, -5.515, -8.156], [-4.61, -11.637, -8.155], [-1.582, -11.649, -8.117], [-3.004, -7.382, -7.415], [-6.04, -7.388, -7.402], [-1.557, -1.28, -7.383], [-4.596, -1.276, -7.388], [-3.008, -9.318, -7.277], [-6.046, -9.312, -7.227], [-4.588, -3.205, -7.173], [-1.544, -3.204, -7.161], [-4.527, -10.299, -6.826], [-3.065, -4.184, -6.806], [-1.492, -10.295, -6.817], [-0.026, -4.185, -6.799], [-4.524, -7.057, -6.286], [-3.075, -0.917, -6.271], [-1.49, -7.064, -6.291], [-0.031, -0.91, -6.268], [-4.55, -10.748, -5.07], [-3.044, -4.657, -5.055], [-1.517, -10.748, -5.064], [-0.005, -4.664, -5.053], [-4.557, -7.505, -4.484], [-3.038, -1.377, -4.484], [-1.519, -7.505, -4.484], [0.0, -1.377, -4.484], [-4.557, -2.371, -4.196], [-3.038, -8.498, -4.196], [-1.519, -2.371, -4.196], [0.0, -8.498, -4.196], [-4.557, -4.28, -3.866], [-3.038, -10.408, -3.866], [-1.519, -4.28, -3.866], [0.0, -10.408, -3.866], [-4.557, -6.171, -3.178], [-3.038, -0.043, -3.178], [-1.519, -6.171, -3.178], [0.0, -0.043, -3.178], [-4.557, -10.242, -2.462], [-3.038, -4.115, -2.462], [-1.519, -10.242, -2.462], [0.0, -4.115, -2.462], [-4.557, -12.133, -1.775], [-3.038, -6.005, -1.775], [-1.519, -12.133, -1.775], [0.0, -6.005, -1.775], [-4.557, -1.787, -1.445], [-3.038, -7.915, -1.445], [-1.519, -1.787, -1.445], [0.0, -7.915, -1.445], [-4.557, -8.908, -1.156], [-3.038, -2.78, -1.156], [-1.519, -8.908, -1.156], [0.0, -2.78, -1.156], [-4.557, -5.652, -0.616], [-3.038, -11.78, -0.616], [-1.519, -5.652, -0.616], [0.0, -11.78, -0.616], [-4.557, -9.376, 0.616], [-3.038, -3.248, 0.616], [-1.519, -9.376, 0.616], [0.0, -3.248, 0.616], [-4.557, -6.119, 1.156], [-3.038, -12.247, 1.156], [-1.519, -6.119, 1.156], [0.0, -12.247, 1.156], [-4.557, -0.985, 1.445], [-3.038, -7.113, 1.445], [-1.519, -0.985, 1.445], [0.0, -7.113, 1.445], [-4.557, -2.894, 1.775], [-3.038, -9.022, 1.775], [-1.519, -2.894, 1.775], [0.0, -9.022, 1.775], [-4.557, -4.785, 2.462], [-3.038, -10.913, 2.462], [-1.519, -4.785, 2.462], [0.0, -10.913, 2.462], [-4.557, -8.857, 3.178], [-3.038, -2.729, 3.178], [-1.519, -8.857, 3.178], [0.0, -2.729, 3.178], [-4.557, -10.747, 3.866], [-3.038, -4.619, 3.866], [-1.519, -10.747, 3.866], [0.0, -4.619, 3.866], [-4.557, -0.401, 4.196], [-3.038, -6.529, 4.196], [-1.519, -0.401, 4.196], [0.0, -6.529, 4.196], [-4.557, -7.522, 4.484], [-3.038, -1.394, 4.484], [-1.519, -7.522, 4.484], [0.0, -1.394, 4.484], [-4.557, -4.257, 5.057], [-3.039, -10.371, 5.046], [-1.517, -4.254, 5.055], [-0.0, -10.374, 5.049], [-4.552, -7.961, 6.287], [-3.048, -1.862, 6.28], [-1.51, -7.963, 6.286], [-0.009, -1.86, 6.281], [-3.039, -10.864, 6.785], [-0.005, -10.87, 6.788], [-1.513, -4.7, 6.811], [-4.55, -4.706, 6.813], [-1.524, -11.843, 7.158], [-3.03, -5.689, 7.187], [-4.559, -11.835, 7.169], [-6.071, -5.681, 7.205], [-6.068, -7.596, 7.404], [-3.03, -7.603, 7.403], [-4.568, -1.5, 7.407], [-1.53, -1.506, 7.412], [-3.024, -9.52, 8.115], [-6.065, -9.523, 8.122], [-4.578, -3.387, 8.164], [-1.536, -3.394, 8.173], [-3.048, -1.337, 8.842], [-0.006, -1.324, 8.847], [-4.554, -7.448, 8.861], [-1.509, -7.448, 8.859], [-4.522, -9.376, 9.433], [-1.463, -9.354, 9.467], [-0.019, -3.191, 9.529], [-3.09, -3.186, 9.555], [-1.493, -11.26, 9.909], [-3.144, -5.076, 9.956], [-4.533, -11.259, 9.946], [-0.075, -5.074, 10.019], [-1.617, -6.075, 10.092], [-3.014, -0.012, 10.122], [-4.644, -6.105, 10.132], [-6.054, -0.013, 10.148], [-2.981, -8.983, 10.648], [-5.999, -8.993, 10.694], [-1.536, -2.813, 10.737], [-4.615, -2.823, 10.771], [-3.085, -0.826, 11.828], [0.005, -0.712, 11.903], [-1.716, -6.442, 11.899], [-4.853, -6.656, 11.944], [-5.341, -8.599, 12.388], [-1.505, -2.07, 12.438], [-2.796, -9.42, 12.432], [-4.57, -2.125, 12.542], [-1.693, -10.929, 12.634], [-4.467, -10.435, 12.708], [-0.287, -5.721, 13.124], [-3.236, -6.643, 13.21], [-6.078, -11.476, 13.346], [-2.757, -4.092, 13.339], [-3.15, -11.956, 13.479], [-1.111, -8.154, 13.982], [-0.329, -3.327, 14.837], [-2.812, -2.124, 15.093], [-4.3, -4.811, 15.177], [-5.134, -1.005, 15.233], [-3.061, -8.466, 15.398], [-5.237, -7.184, 15.343], [-1.699, -5.952, 15.348], [-1.485, -12.172, 15.458], [-0.226, -9.754, 15.583], [-4.014, -10.821, 15.607], [-4.482, -9.042, 17.502], [-4.521, -2.946, 17.227], [-3.418, -6.445, 17.327], [-3.337, -0.384, 17.393], [-1.018, -7.952, 17.385], [-0.974, -1.871, 17.288], [-6.033, -5.303, 17.233], [-5.941, -11.519, 17.46], [-2.239, -4.114, 17.298], [-2.172, -10.286, 17.536], [-2.807, -8.335, 19.454], [-2.828, -2.259, 19.329], [-4.131, -4.784, 19.336], [-4.078, -10.905, 19.45], [-5.244, -7.184, 19.417], [-5.219, -1.116, 19.359], [-1.572, -6.059, 19.363], [-1.558, -12.208, 19.404], [-0.283, -9.622, 19.463], [-0.298, -3.541, 19.321], [-4.488, -9.048, 21.501], [-4.51, -2.948, 21.365], [-3.398, -6.491, 21.453], [-3.349, -0.352, 21.382], [-0.999, -7.969, 21.497], [-1.035, -1.861, 21.334], [-5.98, -5.373, 21.443], [-5.955, -11.456, 21.405], [-2.232, -4.183, 21.264], [-2.189, -10.269, 21.521]]}, "structure_relaxed_in_r2scan": {"lattice_angstrom": [[-6.077, 0.0, 0.0], [0.0, -12.256, 0.0], [0.846, -2.763, 38.445]], "species": ["Ga", "Ga", "Ga", "Ga", "Ga", "Ga", "Ga", "Ga", "Ga", "Ga", "O", "Ti", "Ti", "Ti", "Ti", "Ti", "O", "Ti", "Ti", "Ga", "O", "O", "O", "O", "O", "O", "O", "O", "O", "Ga", "Ga", "Ga", "Ga", "O", "O", "O", "Ga", "Ga", "Ga", "Ga", "O", "O", "O", "O", "O", "O", "O", "O", "Ga", "Ga", "Ga", "Ga", "O", "O", "O", "O", "Ga", "Ga", "Ga", "Ga", "O", "O", "O", "O", "O", "O", "O", "O", "Ga", "Ga", "Ga", "Ga", "O", "O", "O", "O", "Ga", "Ga", "Ga", "Ga", "O", "O", "O", "O", "O", "O", "O", "O", "Ga", "Ga", "Ga", "Ga", "O", "O", "O", "O", "Ga", "Ga", "Ga", "Ga", "O", "O", "O", "O", "O", "O", "O", "O", "Ga", "Ga", "Ga", "Ga", "O", "O", "O", "O", "Ga", "Ga", "Ga", "Ga", "O", "O", "O", "O", "O", "O", "O", "O", "Ga", "Ga", "Ga", "Ga", "O", "O", "O", "O", "Ga", "Ga", "Ga", "Ga", "O", "O", "O", "O", "O", "O", "O", "O", "Ga", "Ga", "Ga", "Ga", "O", "O", "O", "O", "Ga", "Ga", "Ga", "Ga", "O", "O", "O", "O", "O", "O", "O", "O", "Ga", "Ga", "Ga", "Ga", "O", "O", "O", "O", "Ga", "Ga", "Ga", "Ga", "O", "O", "O", "O", "O", "O", "O", "O", "Ti", "Ti", "Ti", "Ti", "O", "O", "Ti", "Ti", "Ti", "Ga", "Ti", "Ga", "Ga", "Ga", "Ga", "Ga", "Ga", "Ga", "Ga", "Ga", "Ga", "Ga", "Ti", "Ti", "Ti", "Ti", "Ti", "Ti", "Ti", "Ti", "Ga", "Ga", "Ga", "Ga", "Ga", "Ga", "Ga", "Ga", "Ga", "Ga", "Ga", "Ga", "Ti", "Ti", "Ti", "Ti", "Ti", "Ti", "Ti", "Ti", "Ga", "Ga"], "cartesian_positions_angstrom": [[-6.088, -10.57, -15.35], [-1.256, -0.712, -15.194], [-2.5, -3.367, -15.046], [-2.375, -9.488, -15.019], [-4.899, -1.912, -15.021], [-3.694, -11.768, -15.003], [-4.877, -8.182, -14.939], [-1.124, -6.917, -14.874], [-0.042, -4.492, -14.791], [-3.709, -5.659, -14.796], [-0.89, -0.513, -13.168], [-4.181, -3.37, -13.015], [-0.596, -9.093, -13.032], [-1.104, -2.479, -13.105], [-3.77, -9.572, -12.802], [-5.433, -6.483, -12.64], [-5.506, -10.634, -12.667], [-5.051, -0.222, -12.598], [-2.497, -6.583, -12.534], [-2.161, -11.524, -12.462], [-2.684, -2.607, -11.928], [-2.152, -8.396, -11.846], [-5.569, -2.329, -11.862], [-5.096, -8.293, -11.778], [-5.856, -5.935, -10.784], [-2.814, -5.92, -10.758], [-1.722, -12.184, -10.659], [-4.73, -0.052, -10.672], [-3.357, -9.947, -10.007], [-2.812, -2.792, -10.095], [-1.825, -8.932, -10.066], [-4.88, -8.892, -10.042], [-5.842, -2.768, -10.079], [-0.293, -9.936, -9.882], [-1.284, -3.763, -9.834], [-4.341, -3.785, -9.853], [-1.303, -5.67, -9.606], [-4.371, -5.677, -9.589], [-0.181, -11.858, -9.564], [-3.217, -11.873, -9.543], [-1.508, -7.556, -8.87], [-4.538, -7.546, -8.833], [-3.056, -1.475, -8.801], [-0.028, -1.454, -8.79], [-6.05, -5.522, -8.114], [-3.012, -5.516, -8.114], [-4.595, -11.641, -8.113], [-1.564, -11.649, -8.088], [-3.004, -7.365, -7.419], [-6.042, -7.369, -7.407], [-1.557, -1.265, -7.4], [-4.598, -1.267, -7.401], [-3.001, -9.303, -7.177], [-6.038, -9.297, -7.138], [-4.598, -3.185, -7.094], [-1.558, -3.182, -7.08], [-4.519, -10.298, -6.82], [-3.078, -4.182, -6.811], [-1.482, -10.298, -6.817], [-0.041, -4.183, -6.811], [-4.527, -7.047, -6.256], [-3.075, -0.909, -6.25], [-1.493, -7.053, -6.262], [-0.03, -0.904, -6.246], [-4.55, -10.741, -5.038], [-3.045, -4.638, -5.027], [-1.515, -10.739, -5.034], [-0.006, -4.64, -5.028], [-4.557, -7.505, -4.484], [-3.038, -1.377, -4.484], [-1.519, -7.505, -4.484], [0.0, -1.377, -4.484], [-4.557, -2.371, -4.196], [-3.038, -8.498, -4.196], [-1.519, -2.371, -4.196], [0.0, -8.498, -4.196], [-4.557, -4.28, -3.866], [-3.038, -10.408, -3.866], [-1.519, -4.28, -3.866], [0.0, -10.408, -3.866], [-4.557, -6.171, -3.178], [-3.038, -0.043, -3.178], [-1.519, -6.171, -3.178], [0.0, -0.043, -3.178], [-4.557, -10.242, -2.462], [-3.038, -4.115, -2.462], [-1.519, -10.242, -2.462], [0.0, -4.115, -2.462], [-4.557, -12.133, -1.775], [-3.038, -6.005, -1.775], [-1.519, -12.133, -1.775], [0.0, -6.005, -1.775], [-4.557, -1.787, -1.445], [-3.038, -7.915, -1.445], [-1.519, -1.787, -1.445], [0.0, -7.915, -1.445], [-4.557, -8.908, -1.156], [-3.038, -2.78, -1.156], [-1.519, -8.908, -1.156], [0.0, -2.78, -1.156], [-4.557, -5.652, -0.616], [-3.038, -11.78, -0.616], [-1.519, -5.652, -0.616], [0.0, -11.78, -0.616], [-4.557, -9.376, 0.616], [-3.038, -3.248, 0.616], [-1.519, -9.376, 0.616], [0.0, -3.248, 0.616], [-4.557, -6.119, 1.156], [-3.038, -12.247, 1.156], [-1.519, -6.119, 1.156], [0.0, -12.247, 1.156], [-4.557, -0.985, 1.445], [-3.038, -7.113, 1.445], [-1.519, -0.985, 1.445], [0.0, -7.113, 1.445], [-4.557, -2.894, 1.775], [-3.038, -9.022, 1.775], [-1.519, -2.894, 1.775], [0.0, -9.022, 1.775], [-4.557, -4.785, 2.462], [-3.038, -10.913, 2.462], [-1.519, -4.785, 2.462], [0.0, -10.913, 2.462], [-4.557, -8.857, 3.178], [-3.038, -2.729, 3.178], [-1.519, -8.857, 3.178], [0.0, -2.729, 3.178], [-4.557, -10.747, 3.866], [-3.038, -4.619, 3.866], [-1.519, -10.747, 3.866], [0.0, -4.619, 3.866], [-4.557, -0.401, 4.196], [-3.038, -6.529, 4.196], [-1.519, -0.401, 4.196], [0.0, -6.529, 4.196], [-4.557, -7.522, 4.484], [-3.038, -1.394, 4.484], [-1.519, -7.522, 4.484], [0.0, -1.394, 4.484], [-4.556, -4.268, 5.028], [-3.039, -10.39, 5.016], [-1.517, -4.265, 5.026], [-0.0, -10.392, 5.021], [-4.552, -7.971, 6.258], [-3.046, -1.862, 6.259], [-1.507, -7.975, 6.256], [-0.008, -1.858, 6.259], [-3.041, -10.866, 6.786], [-0.007, -10.875, 6.79], [-1.51, -4.687, 6.818], [-4.544, -4.688, 6.823], [-1.526, -11.855, 7.086], [-3.026, -5.697, 7.094], [-4.56, -11.849, 7.094], [-6.066, -5.687, 7.117], [-6.066, -7.595, 7.405], [-3.027, -7.607, 7.406], [-4.566, -1.514, 7.434], [-1.528, -1.519, 7.437], [-3.028, -9.516, 8.069], [-6.063, -9.522, 8.086], [-4.579, -3.375, 8.142], [-1.526, -3.381, 8.142], [-3.049, -1.324, 8.822], [-0.0, -1.308, 8.82], [-4.554, -7.435, 8.81], [-1.506, -7.44, 8.802], [-4.516, -9.374, 9.437], [-1.437, -9.349, 9.476], [-0.027, -3.178, 9.587], [-3.084, -3.172, 9.634], [-1.491, -11.266, 9.855], [-3.146, -5.088, 9.867], [-4.529, -11.265, 9.887], [-0.089, -5.088, 9.956], [-1.627, -6.09, 10.094], [-3.011, -0.009, 10.142], [-4.65, -6.098, 10.12], [-6.052, -0.009, 10.159], [-2.976, -8.99, 10.576], [-5.984, -8.983, 10.653], [-1.532, -2.787, 10.72], [-4.614, -2.848, 10.76], [-3.09, -0.809, 11.83], [0.027, -0.687, 11.894], [-1.767, -6.54, 11.848], [-4.859, -6.66, 11.901], [-5.332, -8.585, 12.414], [-1.461, -2.044, 12.538], [-2.758, -9.354, 12.389], [-4.536, -2.107, 12.608], [-1.667, -10.87, 12.605], [-4.437, -10.386, 12.664], [-0.313, -5.747, 13.13], [-3.257, -6.583, 13.226], [-6.023, -11.461, 13.36], [-2.688, -4.076, 13.387], [-3.099, -11.886, 13.437], [-1.114, -8.122, 14.005], [-0.304, -3.342, 14.828], [-2.831, -2.142, 15.115], [-4.29, -4.819, 15.171], [-5.152, -1.018, 15.222], [-3.091, -8.535, 15.345], [-5.233, -7.193, 15.34], [-1.708, -5.983, 15.362], [-1.471, -12.239, 15.418], [-0.253, -9.766, 15.555], [-4.068, -10.87, 15.584], [-4.494, -9.074, 17.516], [-4.511, -2.96, 17.218], [-3.446, -6.472, 17.326], [-3.342, -0.388, 17.405], [-1.036, -7.974, 17.377], [-0.984, -1.908, 17.318], [-6.046, -5.3, 17.227], [-5.958, -11.53, 17.478], [-2.254, -4.146, 17.278], [-2.184, -10.303, 17.505], [-2.832, -8.338, 19.446], [-2.854, -2.288, 19.336], [-4.14, -4.81, 19.348], [-4.086, -10.929, 19.444], [-5.258, -7.201, 19.422], [-5.234, -1.141, 19.367], [-1.573, -6.074, 19.364], [-1.563, -12.243, 19.404], [-0.307, -9.635, 19.439], [-0.294, -3.576, 19.332], [-4.499, -9.09, 21.48], [-4.501, -2.984, 21.375], [-3.423, -6.5, 21.482], [-3.343, -0.343, 21.381], [-1.019, -7.995, 21.454], [-1.057, -1.896, 21.338], [-6.004, -5.386, 21.484], [-5.989, -11.464, 21.379], [-2.234, -4.212, 21.308], [-2.204, -10.279, 21.497]]}}, {"contact_face": "(111)", "contact_strains_percent": [3.3, 3.2], "area_angstrom2": 55.9, "formula": "Ga72O80Ti19", "electron_barrier_eV": 0.01, "hole_barrier_eV": 4.17, "interface_energy_J_per_m2": -0.14, "rough_electron_barriers_at_the_semiconductors_upper_and_lower_faces_from_the_field_in_its_middle_eV": [-0.2, 0.22], "k_mesh": [4, 4, 1], "largest_force_eV_per_angstrom": 0.089, "relaxation_settled": true, "thickest_mixed_layer_angstrom": 1.9, "contact_atoms": 43, "contact_atoms_over_3.6_angstrom_from_the_semiconductors": 17, "structure_from_the_learned_potential": {"lattice_angstrom": [[4.557, 6.128, 0.0], [-4.557, 6.128, 0.0], [2.897, 0.48, 37.123]], "species": ["Ga", "Ti", "Ga", "Ti", "Ga", "O", "Ga", "Ga", "Ga", "Ti", "Ti", "Ti", "O", "O", "O", "O", "O", "O", "Ga", "Ga", "Ga", "O", "O", "O", "Ga", "Ga", "Ga", "O", "O", "O", "O", "O", "O", "Ga", "Ga", "Ga", "O", "O", "O", "Ga", "Ga", "Ga", "O", "O", "O", "O", "O", "O", "Ga", "Ga", "Ga", "O", "O", "O", "Ga", "Ga", "Ga", "O", "O", "O", "O", "O", "O", "Ga", "Ga", "Ga", "O", "O", "O", "Ga", "Ga", "Ga", "O", "O", "O", "O", "O", "O", "Ga", "Ga", "Ga", "O", "O", "O", "Ga", "Ga", "Ga", "O", "O", "O", "O", "O", "O", "Ga", "Ga", "Ga", "O", "O", "O", "Ga", "Ga", "Ga", "O", "O", "O", "O", "O", "O", "Ga", "Ga", "Ga", "O", "O", "O", "Ga", "Ga", "Ga", "O", "O", "O", "O", "O", "O", "Ga", "Ga", "Ga", "O", "O", "Ga", "Ga", "Ga", "O", "O", "O", "O", "O", "O", "O", "Ti", "Ti", "Ti", "Ti", "O", "Ga", "Ga", "Ga", "Ga", "Ga", "Ti", "Ga", "Ti", "Ga", "Ti", "Ga", "Ti", "Ga", "Ga", "Ga", "Ti", "Ga", "Ti", "Ga", "Ti", "Ga", "Ti", "Ga", "Ga", "Ga", "Ti", "Ga", "Ti"], "cartesian_positions_angstrom": [[-3.721, 5.442, -15.501], [0.177, 8.586, -15.033], [-1.018, 5.888, -14.945], [-1.513, 3.273, -14.1], [1.812, 6.662, -14.119], [1.186, 10.096, -14.074], [1.108, 3.801, -14.028], [-0.075, 1.045, -13.635], [-1.628, 7.62, -13.22], [-3.006, 5.377, -12.47], [-0.09, 5.553, -12.4], [3.055, 5.312, -12.125], [-1.485, 4.064, -12.005], [-0.053, 10.339, -11.752], [1.55, 4.2, -11.75], [-3.049, 6.119, -10.722], [0.025, 6.229, -10.666], [3.019, 6.305, -10.645], [-1.51, 3.348, -10.24], [-0.004, 9.461, -10.112], [1.51, 3.341, -10.099], [0.001, 2.323, -10.036], [1.525, 8.478, -10.023], [-1.53, 8.444, -9.994], [-1.532, 6.549, -9.53], [0.029, 0.446, -9.486], [1.498, 6.611, -9.434], [-1.508, 4.654, -8.895], [-0.016, 10.805, -8.824], [1.524, 4.685, -8.82], [-3.03, 6.749, -8.157], [3.042, 6.761, -8.131], [-0.013, 6.755, -8.13], [-3.041, 4.827, -7.423], [0.002, 4.834, -7.418], [3.038, 4.847, -7.396], [0.008, 2.915, -7.196], [1.513, 9.042, -7.193], [-1.521, 9.051, -7.177], [-3.035, 8.07, -6.798], [3.04, 8.087, -6.796], [-0.006, 8.077, -6.788], [-1.523, 5.182, -6.296], [0.007, 11.333, -6.279], [1.514, 5.208, -6.276], [3.038, 7.612, -5.048], [-0.002, 7.602, -5.044], [-3.038, 7.601, -5.05], [-1.519, 4.751, -4.484], [0.0, 10.878, -4.484], [1.519, 4.751, -4.484], [-1.519, 9.885, -4.196], [0.0, 3.757, -4.196], [1.519, 9.885, -4.196], [-1.519, 7.976, -3.866], [0.0, 1.848, -3.866], [1.519, 7.976, -3.866], [-1.519, 6.085, -3.178], [0.0, 12.213, -3.178], [1.519, 6.085, -3.178], [3.038, 8.141, -2.462], [0.0, 8.141, -2.462], [-3.038, 8.141, -2.462], [3.038, 6.251, -1.775], [0.0, 6.251, -1.775], [-3.038, 6.251, -1.775], [3.038, 4.341, -1.445], [0.0, 4.341, -1.445], [-3.038, 4.341, -1.445], [-1.519, 3.348, -1.156], [0.0, 9.476, -1.156], [1.519, 3.348, -1.156], [-1.519, 6.604, -0.616], [0.0, 0.476, -0.616], [1.519, 6.604, -0.616], [-1.519, 2.88, 0.616], [0.0, 9.008, 0.616], [1.519, 2.88, 0.616], [-1.519, 6.136, 1.156], [0.0, 0.008, 1.156], [1.519, 6.136, 1.156], [3.038, 5.143, 1.445], [0.0, 5.143, 1.445], [-3.038, 5.143, 1.445], [-1.519, 9.361, 1.775], [0.0, 3.233, 1.775], [1.519, 9.361, 1.775], [-1.519, 7.471, 2.462], [0.0, 1.343, 2.462], [1.519, 7.471, 2.462], [-1.519, 3.399, 3.178], [0.0, 9.527, 3.178], [1.519, 3.399, 3.178], [3.038, 7.636, 3.866], [0.0, 7.636, 3.866], [-3.038, 7.636, 3.866], [3.038, 5.727, 4.196], [0.0, 5.727, 4.196], [-3.038, 5.727, 4.196], [-1.519, 4.734, 4.484], [0.0, 10.861, 4.484], [1.519, 4.734, 4.484], [-1.519, 8.002, 5.06], [-0.005, 1.868, 5.066], [1.525, 7.993, 5.068], [-1.517, 4.268, 6.279], [0.001, 10.396, 6.271], [1.515, 4.268, 6.275], [1.527, 7.533, 6.82], [-0.004, 1.414, 6.817], [-1.517, 7.568, 6.824], [-0.0, 6.564, 7.191], [-3.037, 6.569, 7.19], [3.042, 6.546, 7.264], [-3.037, 4.645, 7.382], [0.002, 4.641, 7.396], [3.034, 4.594, 7.397], [-1.51, 8.886, 8.173], [1.532, 8.864, 8.182], [-0.015, 2.735, 8.182], [0.057, 10.917, 8.806], [1.476, 4.792, 8.829], [-1.523, 4.842, 8.833], [-1.513, 2.976, 9.438], [-0.02, 9.091, 9.578], [1.492, 2.999, 9.689], [0.008, 7.223, 9.963], [-3.027, 7.225, 9.97], [-4.514, 6.178, 9.987], [1.475, 6.16, 10.055], [-1.505, 6.228, 10.067], [3.038, 7.144, 10.134], [-1.499, 9.513, 10.756], [1.667, 9.206, 10.874], [-0.148, 3.113, 10.871], [0.089, 11.421, 11.596], [1.347, 5.192, 11.598], [-1.473, 5.422, 11.704], [-1.355, 2.031, 12.167], [-2.922, 4.382, 12.303], [3.002, 4.544, 12.357], [-0.018, 4.359, 12.642], [2.796, 6.554, 13.049], [1.603, 2.471, 13.619], [-3.479, 6.102, 14.244], [0.086, 9.197, 14.168], [-0.698, 6.425, 14.432], [-1.787, 3.446, 14.57], [1.968, 6.912, 14.715], [1.108, 4.337, 15.278], [0.005, 1.79, 15.794], [-0.82, 11.146, 15.959], [-1.61, 8.32, 16.12], [-2.702, 5.759, 16.675], [1.134, 9.157, 16.862], [0.173, 6.439, 17.088], [-0.848, 3.719, 17.342], [2.775, 6.996, 17.565], [1.773, 4.225, 17.893], [1.122, 1.571, 18.247], [-0.03, 11.243, 18.642], [-0.812, 8.406, 18.826], [-1.602, 5.587, 19.111], [1.839, 9.158, 19.499], [1.179, 6.451, 19.666], [0.164, 3.717, 20.038], [3.762, 7.062, 20.318], [2.72, 4.244, 20.538], [-2.807, 7.749, 20.843], [-3.423, 5.016, 21.175], [0.022, 8.497, 21.484]]}, "structure_relaxed_in_r2scan": {"lattice_angstrom": [[4.557, 6.128, 0.0], [-4.557, 6.128, 0.0], [2.895, 0.548, 37.116]], "species": ["Ga", "Ti", "Ga", "Ti", "Ga", "O", "Ga", "Ga", "Ga", "Ti", "Ti", "Ti", "O", "O", "O", "O", "O", "O", "Ga", "Ga", "Ga", "O", "O", "O", "Ga", "Ga", "Ga", "O", "O", "O", "O", "O", "O", "Ga", "Ga", "Ga", "O", "O", "O", "Ga", "Ga", "Ga", "O", "O", "O", "O", "O", "O", "Ga", "Ga", "Ga", "O", "O", "O", "Ga", "Ga", "Ga", "O", "O", "O", "O", "O", "O", "Ga", "Ga", "Ga", "O", "O", "O", "Ga", "Ga", "Ga", "O", "O", "O", "O", "O", "O", "Ga", "Ga", "Ga", "O", "O", "O", "Ga", "Ga", "Ga", "O", "O", "O", "O", "O", "O", "Ga", "Ga", "Ga", "O", "O", "O", "Ga", "Ga", "Ga", "O", "O", "O", "O", "O", "O", "Ga", "Ga", "Ga", "O", "O", "O", "Ga", "Ga", "Ga", "O", "O", "O", "O", "O", "O", "Ga", "Ga", "Ga", "O", "O", "Ga", "Ga", "Ga", "O", "O", "O", "O", "O", "O", "O", "Ti", "Ti", "Ti", "Ti", "O", "Ga", "Ga", "Ga", "Ga", "Ga", "Ti", "Ga", "Ti", "Ga", "Ti", "Ga", "Ti", "Ga", "Ga", "Ga", "Ti", "Ga", "Ti", "Ga", "Ti", "Ga", "Ti", "Ga", "Ga", "Ga", "Ti", "Ga", "Ti"], "cartesian_positions_angstrom": [[-3.691, 5.394, -15.514], [0.212, 8.561, -15.026], [-0.985, 5.841, -14.942], [-1.463, 3.267, -14.108], [1.832, 6.676, -14.09], [1.205, 10.08, -14.076], [1.153, 3.875, -14.125], [-0.1, 0.968, -13.68], [-1.698, 7.565, -13.256], [-3.06, 5.331, -12.514], [-0.068, 5.523, -12.435], [3.036, 5.325, -12.126], [-1.473, 4.077, -11.985], [-0.05, 10.351, -11.748], [1.513, 4.252, -11.688], [-3.05, 6.117, -10.681], [0.016, 6.245, -10.642], [3.019, 6.297, -10.602], [-1.506, 3.362, -10.244], [-0.008, 9.472, -10.124], [1.506, 3.354, -10.086], [-0.003, 2.341, -9.96], [1.527, 8.505, -9.977], [-1.533, 8.472, -9.926], [-1.537, 6.553, -9.584], [0.04, 0.447, -9.517], [1.485, 6.616, -9.462], [-1.504, 4.655, -8.855], [-0.019, 10.799, -8.793], [1.522, 4.685, -8.772], [-3.034, 6.749, -8.126], [3.036, 6.763, -8.099], [-0.005, 6.76, -8.1], [-3.038, 4.845, -7.44], [-0.001, 4.854, -7.428], [3.035, 4.867, -7.406], [0.008, 2.937, -7.11], [1.515, 9.066, -7.115], [-1.524, 9.071, -7.094], [-3.036, 8.071, -6.802], [3.04, 8.09, -6.799], [-0.006, 8.084, -6.792], [-1.523, 5.197, -6.27], [0.007, 11.343, -6.255], [1.513, 5.223, -6.247], [3.038, 7.63, -5.022], [-0.001, 7.622, -5.019], [-3.038, 7.618, -5.023], [-1.519, 4.751, -4.484], [0.0, 10.878, -4.484], [1.519, 4.751, -4.484], [-1.519, 9.885, -4.196], [0.0, 3.757, -4.196], [1.519, 9.885, -4.196], [-1.519, 7.976, -3.866], [0.0, 1.848, -3.866], [1.519, 7.976, -3.866], [-1.519, 6.085, -3.178], [0.0, 12.213, -3.178], [1.519, 6.085, -3.178], [3.038, 8.141, -2.462], [0.0, 8.141, -2.462], [-3.038, 8.141, -2.462], [3.038, 6.251, -1.775], [0.0, 6.251, -1.775], [-3.038, 6.251, -1.775], [3.038, 4.341, -1.445], [0.0, 4.341, -1.445], [-3.038, 4.341, -1.445], [-1.519, 3.348, -1.156], [0.0, 9.476, -1.156], [1.519, 3.348, -1.156], [-1.519, 6.604, -0.616], [0.0, 0.476, -0.616], [1.519, 6.604, -0.616], [-1.519, 2.88, 0.616], [0.0, 9.008, 0.616], [1.519, 2.88, 0.616], [-1.519, 6.136, 1.156], [0.0, 0.008, 1.156], [1.519, 6.136, 1.156], [3.038, 5.143, 1.445], [0.0, 5.143, 1.445], [-3.038, 5.143, 1.445], [-1.519, 9.361, 1.775], [0.0, 3.233, 1.775], [1.519, 9.361, 1.775], [-1.519, 7.471, 2.462], [0.0, 1.343, 2.462], [1.519, 7.471, 2.462], [-1.519, 3.399, 3.178], [0.0, 9.527, 3.178], [1.519, 3.399, 3.178], [3.038, 7.636, 3.866], [0.0, 7.636, 3.866], [-3.038, 7.636, 3.866], [3.038, 5.727, 4.196], [0.0, 5.727, 4.196], [-3.038, 5.727, 4.196], [-1.519, 4.734, 4.484], [0.0, 10.861, 4.484], [1.519, 4.734, 4.484], [-1.518, 7.984, 5.034], [-0.006, 1.851, 5.036], [1.526, 7.977, 5.041], [-1.518, 4.263, 6.254], [0.004, 10.391, 6.249], [1.518, 4.252, 6.25], [1.525, 7.526, 6.82], [-0.004, 1.406, 6.815], [-1.512, 7.556, 6.827], [0.004, 6.535, 7.11], [-3.036, 6.551, 7.111], [3.04, 6.525, 7.193], [-3.038, 4.631, 7.393], [0.005, 4.615, 7.403], [3.035, 4.565, 7.412], [-1.485, 8.875, 8.136], [1.539, 8.863, 8.144], [-0.04, 2.732, 8.139], [0.049, 10.917, 8.788], [1.479, 4.769, 8.803], [-1.529, 4.841, 8.805], [-1.521, 2.965, 9.43], [-0.03, 9.081, 9.631], [1.491, 2.997, 9.776], [0.005, 7.191, 9.892], [-3.038, 7.204, 9.9], [-4.535, 6.177, 9.993], [1.472, 6.136, 10.058], [-1.513, 6.213, 10.092], [3.019, 7.141, 10.077], [-1.5, 9.486, 10.748], [1.649, 9.211, 10.836], [-0.162, 3.103, 10.838], [0.031, 11.424, 11.588], [1.334, 5.16, 11.574], [-1.497, 5.419, 11.715], [-1.457, 2.093, 12.155], [-3.021, 4.412, 12.313], [2.944, 4.621, 12.464], [-0.068, 4.324, 12.656], [2.794, 6.582, 13.037], [1.692, 2.461, 13.618], [-3.085, 6.088, 14.357], [0.023, 9.186, 14.14], [-0.576, 6.49, 14.46], [-1.876, 3.449, 14.579], [1.975, 6.919, 14.71], [1.132, 4.349, 15.232], [0.002, 1.819, 15.696], [-0.817, 11.108, 15.95], [-1.626, 8.263, 16.157], [-2.747, 5.672, 16.747], [1.152, 9.148, 16.863], [0.22, 6.449, 17.11], [-0.848, 3.709, 17.341], [2.824, 6.97, 17.526], [1.739, 4.215, 17.904], [1.101, 1.553, 18.207], [-0.045, 11.227, 18.691], [-0.825, 8.432, 18.829], [-1.571, 5.619, 19.103], [1.808, 9.187, 19.509], [1.222, 6.51, 19.66], [0.144, 3.736, 20.021], [3.769, 7.117, 20.296], [2.667, 4.267, 20.532], [-2.835, 7.774, 20.814], [-3.377, 5.07, 21.144], [-0.022, 8.534, 21.481]]}}, {"contact_face": "(111)", "contact_strains_percent": [3.3, 3.2], "area_angstrom2": 55.9, "formula": "Ga73O80Ti19", "electron_barrier_eV": 0.03, "hole_barrier_eV": 4.15, "interface_energy_J_per_m2": -0.16, "rough_electron_barriers_at_the_semiconductors_upper_and_lower_faces_from_the_field_in_its_middle_eV": [-0.1, 0.16], "k_mesh": [4, 4, 1], "largest_force_eV_per_angstrom": 0.106, "relaxation_settled": true, "thickest_mixed_layer_angstrom": 0.7, "contact_atoms": 44, "contact_atoms_over_3.6_angstrom_from_the_semiconductors": 22, "structure_from_the_learned_potential": {"lattice_angstrom": [[4.557, 6.128, 0.0], [-4.557, 6.128, 0.0], [-1.128, 4.252, 37.753]], "species": ["Ga", "Ti", "Ga", "Ga", "Ga", "Ga", "Ga", "O", "Ti", "Ti", "Ti", "O", "O", "O", "O", "O", "O", "Ga", "Ga", "Ga", "O", "O", "O", "Ga", "Ga", "Ga", "O", "O", "O", "O", "O", "O", "Ga", "Ga", "Ga", "O", "O", "O", "Ga", "Ga", "Ga", "O", "O", "O", "O", "O", "O", "Ga", "Ga", "Ga", "O", "O", "O", "Ga", "Ga", "Ga", "O", "O", "O", "O", "O", "O", "Ga", "Ga", "Ga", "O", "O", "O", "Ga", "Ga", "Ga", "O", "O", "O", "O", "O", "O", "Ga", "Ga", "Ga", "O", "O", "O", "Ga", "Ga", "Ga", "O", "O", "O", "O", "O", "O", "Ga", "Ga", "Ga", "O", "O", "O", "Ga", "Ga", "Ga", "O", "O", "O", "O", "O", "O", "Ga", "Ga", "Ga", "O", "O", "O", "Ga", "Ga", "Ga", "O", "O", "O", "O", "O", "O", "Ga", "Ga", "Ga", "Ga", "O", "O", "O", "Ga", "Ga", "O", "O", "O", "O", "O", "O", "Ti", "Ti", "Ti", "Ti", "O", "Ga", "Ga", "Ga", "Ga", "Ti", "Ga", "Ga", "Ti", "Ga", "Ti", "Ga", "Ti", "Ga", "Ga", "Ga", "Ti", "Ga", "Ti", "Ga", "Ti", "Ga", "Ti", "Ga", "Ga", "Ga", "Ti", "Ga", "Ti", "Ga", "Ti"], "cartesian_positions_angstrom": [[3.145, 4.534, -15.282], [-0.614, 1.055, -14.782], [0.402, 3.697, -14.699], [-2.163, 3.391, -14.386], [1.399, 6.569, -14.133], [-1.217, 6.633, -13.976], [-0.211, 9.018, -13.577], [-0.007, 0.37, -13.081], [-3.112, 5.447, -12.427], [3.038, 5.464, -12.352], [-0.023, 5.114, -12.191], [-0.054, 10.165, -11.924], [1.594, 4.184, -11.748], [-1.578, 4.184, -11.7], [-3.041, 6.198, -10.731], [3.035, 6.271, -10.715], [0.014, 6.215, -10.7], [-0.008, 9.452, -10.152], [1.54, 3.322, -10.1], [-1.535, 3.31, -10.072], [-1.513, 8.425, -10.017], [1.501, 8.442, -10.002], [0.008, 2.33, -9.993], [-1.522, 6.546, -9.512], [0.007, 0.454, -9.5], [1.512, 6.567, -9.482], [-0.01, 10.805, -8.887], [1.528, 4.676, -8.83], [-1.522, 4.673, -8.814], [-3.041, 6.751, -8.159], [3.042, 6.758, -8.151], [-0.002, 6.744, -8.144], [3.035, 4.84, -7.415], [-3.035, 4.84, -7.409], [-0.001, 4.845, -7.392], [-1.52, 9.046, -7.202], [1.519, 9.047, -7.197], [0.0, 2.921, -7.188], [-3.038, 8.073, -6.801], [-0.002, 8.075, -6.802], [3.038, 8.075, -6.795], [-1.523, 5.211, -6.276], [-0.001, 11.321, -6.293], [1.523, 5.207, -6.279], [3.038, 7.603, -5.05], [-0.0, 7.609, -5.053], [-3.039, 7.605, -5.054], [-1.519, 4.751, -4.484], [0.0, 10.878, -4.484], [1.519, 4.751, -4.484], [-1.519, 9.885, -4.196], [0.0, 3.757, -4.196], [1.519, 9.885, -4.196], [-1.519, 7.976, -3.866], [0.0, 1.848, -3.866], [1.519, 7.976, -3.866], [-1.519, 6.085, -3.178], [0.0, 12.213, -3.178], [1.519, 6.085, -3.178], [3.038, 8.141, -2.462], [0.0, 8.141, -2.462], [-3.038, 8.141, -2.462], [3.038, 6.251, -1.775], [0.0, 6.251, -1.775], [-3.038, 6.251, -1.775], [3.038, 4.341, -1.445], [0.0, 4.341, -1.445], [-3.038, 4.341, -1.445], [-1.519, 3.348, -1.156], [0.0, 9.476, -1.156], [1.519, 3.348, -1.156], [-1.519, 6.604, -0.616], [0.0, 0.476, -0.616], [1.519, 6.604, -0.616], [-1.519, 2.88, 0.616], [0.0, 9.008, 0.616], [1.519, 2.88, 0.616], [-1.519, 6.136, 1.156], [0.0, 0.008, 1.156], [1.519, 6.136, 1.156], [3.038, 5.143, 1.445], [0.0, 5.143, 1.445], [-3.038, 5.143, 1.445], [-1.519, 9.361, 1.775], [0.0, 3.233, 1.775], [1.519, 9.361, 1.775], [-1.519, 7.471, 2.462], [0.0, 1.343, 2.462], [1.519, 7.471, 2.462], [-1.519, 3.399, 3.178], [0.0, 9.527, 3.178], [1.519, 3.399, 3.178], [3.038, 7.636, 3.866], [0.0, 7.636, 3.866], [-3.038, 7.636, 3.866], [3.038, 5.727, 4.196], [0.0, 5.727, 4.196], [-3.038, 5.727, 4.196], [-1.519, 4.734, 4.484], [0.0, 10.861, 4.484], [1.519, 4.734, 4.484], [-1.522, 7.999, 5.058], [-0.001, 1.88, 5.06], [1.524, 7.997, 5.059], [-1.506, 4.284, 6.29], [0.001, 10.379, 6.26], [1.503, 4.285, 6.286], [1.527, 7.535, 6.81], [0.003, 1.43, 6.811], [-1.523, 7.541, 6.812], [0.001, 6.572, 7.202], [-3.044, 6.556, 7.195], [3.05, 6.56, 7.222], [3.035, 4.622, 7.374], [-3.033, 4.622, 7.38], [-0.003, 4.655, 7.441], [-1.528, 8.879, 8.147], [1.537, 8.864, 8.152], [-0.007, 2.731, 8.199], [0.006, 10.925, 8.75], [1.496, 4.825, 8.858], [-1.489, 4.818, 8.89], [-0.001, 9.057, 9.487], [-1.506, 2.942, 9.558], [1.517, 2.973, 9.571], [0.021, 0.064, 9.894], [-3.02, 7.203, 9.967], [-0.014, 7.204, 10.017], [3.023, 7.169, 10.08], [1.473, 6.169, 10.139], [-1.52, 6.179, 10.163], [1.49, 9.47, 10.677], [-1.479, 9.497, 10.696], [0.027, 3.12, 10.869], [0.048, 11.693, 11.672], [1.4, 5.308, 11.792], [-1.55, 5.453, 11.865], [3.089, 4.492, 12.188], [-2.933, 4.092, 12.359], [-0.176, 4.227, 12.509], [-0.187, 1.361, 12.647], [-1.61, 2.668, 12.802], [-2.251, 7.345, 13.722], [-0.181, 8.956, 13.818], [3.62, 5.871, 14.55], [0.611, 2.979, 14.662], [2.367, 8.383, 14.734], [1.093, 5.588, 14.836], [-1.739, 4.932, 15.223], [-0.612, 7.401, 15.873], [0.228, 10.21, 16.091], [-3.601, 6.909, 16.183], [2.138, 3.418, 16.641], [2.781, 6.068, 17.048], [-0.8, 2.67, 17.179], [0.191, 5.406, 17.445], [1.201, 8.242, 17.672], [-2.397, 4.857, 17.966], [-1.796, 7.536, 18.27], [-0.627, 10.06, 18.712], [0.157, 0.664, 18.926], [0.938, 3.517, 19.173], [2.104, 6.037, 19.581], [-1.825, 2.595, 19.859], [-0.856, 5.362, 20.15], [0.137, 8.187, 20.438], [-3.433, 4.796, 20.684], [-2.475, 7.524, 20.804], [2.809, 4.044, 21.25], [3.938, 6.665, 21.7], [0.132, 3.424, 21.808], [0.988, 6.202, 21.984]]}, "structure_relaxed_in_r2scan": {"lattice_angstrom": [[4.557, 6.128, 0.0], [-4.557, 6.128, 0.0], [-1.111, 4.265, 37.688]], "species": ["Ga", "Ti", "Ga", "Ga", "Ga", "Ga", "Ga", "O", "Ti", "Ti", "Ti", "O", "O", "O", "O", "O", "O", "Ga", "Ga", "Ga", "O", "O", "O", "Ga", "Ga", "Ga", "O", "O", "O", "O", "O", "O", "Ga", "Ga", "Ga", "O", "O", "O", "Ga", "Ga", "Ga", "O", "O", "O", "O", "O", "O", "Ga", "Ga", "Ga", "O", "O", "O", "Ga", "Ga", "Ga", "O", "O", "O", "O", "O", "O", "Ga", "Ga", "Ga", "O", "O", "O", "Ga", "Ga", "Ga", "O", "O", "O", "O", "O", "O", "Ga", "Ga", "Ga", "O", "O", "O", "Ga", "Ga", "Ga", "O", "O", "O", "O", "O", "O", "Ga", "Ga", "Ga", "O", "O", "O", "Ga", "Ga", "Ga", "O", "O", "O", "O", "O", "O", "Ga", "Ga", "Ga", "O", "O", "O", "Ga", "Ga", "Ga", "O", "O", "O", "O", "O", "O", "Ga", "Ga", "Ga", "Ga", "O", "O", "O", "Ga", "Ga", "O", "O", "O", "O", "O", "O", "Ti", "Ti", "Ti", "Ti", "O", "Ga", "Ga", "Ga", "Ga", "Ti", "Ga", "Ga", "Ti", "Ga", "Ti", "Ga", "Ti", "Ga", "Ga", "Ga", "Ti", "Ga", "Ti", "Ga", "Ti", "Ga", "Ti", "Ga", "Ga", "Ga", "Ti", "Ga", "Ti", "Ga", "Ti"], "cartesian_positions_angstrom": [[3.127, 4.54, -15.214], [-0.588, 1.088, -14.636], [0.381, 3.719, -14.731], [-2.158, 3.477, -14.312], [1.394, 6.583, -14.106], [-1.133, 6.719, -13.945], [-0.172, 9.198, -13.598], [-0.097, 0.456, -12.922], [-3.088, 5.49, -12.564], [2.999, 5.425, -12.416], [-0.034, 5.069, -12.195], [-0.028, 10.165, -11.89], [1.586, 4.162, -11.735], [-1.609, 4.236, -11.647], [-3.033, 6.221, -10.728], [3.022, 6.21, -10.662], [0.021, 6.189, -10.669], [0.003, 9.459, -10.159], [1.54, 3.311, -10.099], [-1.545, 3.319, -10.066], [-1.502, 8.441, -9.954], [1.503, 8.444, -9.938], [-0.004, 2.345, -9.941], [-1.533, 6.535, -9.569], [0.014, 0.434, -9.583], [1.523, 6.551, -9.51], [0.004, 10.791, -8.844], [1.522, 4.65, -8.789], [-1.521, 4.667, -8.773], [-3.045, 6.747, -8.137], [3.04, 6.742, -8.116], [0.004, 6.737, -8.12], [3.039, 4.85, -7.428], [-3.038, 4.856, -7.424], [-0.001, 4.855, -7.406], [-1.518, 9.057, -7.118], [1.522, 9.062, -7.112], [-0.002, 2.933, -7.103], [-3.039, 8.066, -6.812], [0.002, 8.068, -6.812], [3.038, 8.065, -6.802], [-1.523, 5.221, -6.249], [0.0, 11.329, -6.265], [1.523, 5.211, -6.253], [3.038, 7.619, -5.022], [0.001, 7.626, -5.027], [-3.039, 7.623, -5.028], [-1.519, 4.751, -4.484], [0.0, 10.878, -4.484], [1.519, 4.751, -4.484], [-1.519, 9.885, -4.196], [0.0, 3.757, -4.196], [1.519, 9.885, -4.196], [-1.519, 7.976, -3.866], [0.0, 1.848, -3.866], [1.519, 7.976, -3.866], [-1.519, 6.085, -3.178], [0.0, 12.213, -3.178], [1.519, 6.085, -3.178], [3.038, 8.141, -2.462], [0.0, 8.141, -2.462], [-3.038, 8.141, -2.462], [3.038, 6.251, -1.775], [0.0, 6.251, -1.775], [-3.038, 6.251, -1.775], [3.038, 4.341, -1.445], [0.0, 4.341, -1.445], [-3.038, 4.341, -1.445], [-1.519, 3.348, -1.156], [0.0, 9.476, -1.156], [1.519, 3.348, -1.156], [-1.519, 6.604, -0.616], [0.0, 0.476, -0.616], [1.519, 6.604, -0.616], [-1.519, 2.88, 0.616], [0.0, 9.008, 0.616], [1.519, 2.88, 0.616], [-1.519, 6.136, 1.156], [0.0, 0.008, 1.156], [1.519, 6.136, 1.156], [3.038, 5.143, 1.445], [0.0, 5.143, 1.445], [-3.038, 5.143, 1.445], [-1.519, 9.361, 1.775], [0.0, 3.233, 1.775], [1.519, 9.361, 1.775], [-1.519, 7.471, 2.462], [0.0, 1.343, 2.462], [1.519, 7.471, 2.462], [-1.519, 3.399, 3.178], [0.0, 9.527, 3.178], [1.519, 3.399, 3.178], [3.038, 7.636, 3.866], [0.0, 7.636, 3.866], [-3.038, 7.636, 3.866], [3.038, 5.727, 4.196], [0.0, 5.727, 4.196], [-3.038, 5.727, 4.196], [-1.519, 4.734, 4.484], [0.0, 10.861, 4.484], [1.519, 4.734, 4.484], [-1.52, 7.985, 5.031], [-0.001, 1.865, 5.03], [1.522, 7.984, 5.028], [-1.51, 4.275, 6.262], [0.003, 10.382, 6.241], [1.508, 4.273, 6.26], [1.521, 7.536, 6.808], [0.002, 1.427, 6.811], [-1.52, 7.543, 6.816], [-0.0, 6.55, 7.122], [-3.041, 6.546, 7.107], [3.044, 6.546, 7.123], [3.036, 4.616, 7.391], [-3.029, 4.617, 7.399], [-0.003, 4.633, 7.442], [-1.513, 8.882, 8.12], [1.526, 8.867, 8.114], [-0.01, 2.735, 8.155], [0.012, 10.948, 8.737], [1.498, 4.817, 8.816], [-1.498, 4.817, 8.844], [0.001, 9.055, 9.512], [-1.505, 2.932, 9.575], [1.524, 2.974, 9.61], [0.029, 0.063, 9.941], [-3.002, 7.191, 9.886], [-0.014, 7.176, 9.952], [3.014, 7.143, 9.962], [1.479, 6.152, 10.133], [-1.519, 6.16, 10.168], [1.494, 9.444, 10.643], [-1.466, 9.525, 10.665], [0.012, 3.125, 10.813], [0.052, 11.747, 11.709], [1.394, 5.261, 11.744], [-1.563, 5.392, 11.823], [3.077, 4.492, 12.252], [-2.91, 4.048, 12.389], [-0.18, 4.194, 12.548], [-0.195, 1.344, 12.778], [-1.641, 2.603, 12.774], [-2.299, 7.77, 13.81], [-0.175, 9.062, 13.9], [3.602, 5.828, 14.592], [0.4, 3.064, 14.846], [2.358, 8.411, 14.748], [1.092, 5.588, 14.831], [-1.719, 4.967, 15.164], [-0.575, 7.4, 15.904], [0.257, 10.254, 16.157], [-3.576, 6.926, 16.138], [2.146, 3.413, 16.659], [2.746, 6.082, 17.075], [-0.813, 2.642, 17.219], [0.196, 5.401, 17.496], [1.208, 8.256, 17.672], [-2.366, 4.86, 17.991], [-1.808, 7.534, 18.27], [-0.637, 10.046, 18.748], [0.173, 0.645, 18.923], [0.96, 3.485, 19.202], [2.143, 5.997, 19.607], [-1.809, 2.537, 19.838], [-0.842, 5.304, 20.174], [0.16, 8.113, 20.362], [-3.397, 4.761, 20.691], [-2.459, 7.472, 20.803], [2.81, 3.958, 21.295], [3.948, 6.566, 21.689], [0.105, 3.377, 21.848], [0.959, 6.158, 21.964]]}}, {"contact_face": "(100)", "contact_strains_percent": [4.6, -4.3], "area_angstrom2": 74.5, "formula": "Ga105O107Ti33", "electron_barrier_eV": 0.04, "hole_barrier_eV": 4.14, "interface_energy_J_per_m2": -0.04, "k_mesh": [4, 4, 1], "largest_force_eV_per_angstrom": 0.095, "relaxation_settled": true, "thickest_mixed_layer_angstrom": 1.1, "contact_atoms": 74, "contact_atoms_over_3.6_angstrom_from_the_semiconductors": 46, "structure_from_the_learned_potential": {"lattice_angstrom": [[4.557, 6.128, 0.0], [-7.596, 6.128, 0.0], [2.839, -2.036, 40.283]], "species": ["Ga", "Ga", "Ga", "Ti", "Ti", "Ti", "Ga", "Ga", "Ga", "Ti", "Ti", "Ti", "Ga", "Ga", "O", "Ti", "Ti", "Ti", "O", "O", "O", "O", "O", "O", "O", "O", "Ga", "Ga", "Ga", "Ga", "O", "O", "O", "O", "Ga", "Ga", "Ga", "Ga", "O", "O", "O", "O", "O", "O", "O", "O", "Ga", "Ga", "Ga", "Ga", "O", "O", "O", "O", "Ga", "Ga", "Ga", "Ga", "O", "O", "O", "O", "O", "O", "O", "O", "Ga", "Ga", "Ga", "Ga", "O", "O", "O", "O", "Ga", "Ga", "Ga", "Ga", "O", "O", "O", "O", "O", "O", "O", "O", "Ga", "Ga", "Ga", "Ga", "O", "O", "O", "O", "Ga", "Ga", "Ga", "Ga", "O", "O", "O", "O", "O", "O", "O", "O", "Ga", "Ga", "Ga", "Ga", "O", "O", "O", "O", "Ga", "Ga", "Ga", "Ga", "O", "O", "O", "O", "O", "O", "O", "O", "Ga", "Ga", "Ga", "Ga", "O", "O", "O", "O", "Ga", "Ga", "Ga", "Ga", "O", "O", "O", "O", "O", "O", "O", "O", "Ga", "Ga", "Ga", "Ga", "O", "O", "O", "O", "Ga", "Ga", "Ga", "Ga", "O", "O", "O", "O", "O", "O", "O", "O", "Ga", "Ga", "Ga", "Ga", "O", "O", "O", "O", "Ga", "Ga", "Ga", "Ga", "O", "O", "O", "O", "O", "O", "O", "Ti", "O", "Ti", "Ti", "O", "O", "Ti", "Ga", "Ga", "Ti", "Ti", "Ga", "Ga", "Ga", "Ga", "Ti", "Ti", "Ti", "Ga", "Ga", "Ga", "Ti", "Ti", "Ti", "Ga", "Ga", "Ga", "Ga", "Ga", "Ga", "Ga", "Ga", "Ga", "Ti", "Ti", "Ti", "Ga", "Ga", "Ga", "Ti", "Ti", "Ti", "Ga", "Ga", "Ga", "Ti", "Ti", "Ti", "Ga", "Ga", "Ga", "Ti", "Ti", "Ti", "Ga", "Ga", "Ga", "Ga", "Ga", "Ga"], "cartesian_positions_angstrom": [[-2.099, 8.344, -15.676], [1.333, 2.19, -15.685], [1.77, 8.29, -15.542], [3.671, 6.372, -15.032], [-0.252, 6.365, -15.012], [-4.292, 6.503, -14.95], [1.583, 4.579, -14.388], [-2.458, 4.787, -14.345], [-1.867, 11.074, -14.338], [-0.761, 2.794, -13.774], [-0.13, 9.253, -13.764], [-3.72, 9.232, -13.716], [-2.05, 7.272, -13.279], [-6.015, 7.816, -13.256], [-1.219, 1.038, -13.187], [3.039, 5.531, -12.274], [-0.115, 5.33, -12.212], [-4.493, 5.816, -12.017], [-1.161, 3.81, -11.966], [-3.452, 10.144, -11.934], [-4.504, 3.899, -11.928], [1.485, 4.496, -11.621], [-5.885, 6.157, -10.808], [-3.137, 6.198, -10.789], [-0.073, 6.373, -10.701], [3.082, 6.317, -10.596], [-3.07, 9.513, -10.225], [-1.482, 3.28, -10.185], [-0.015, 9.434, -10.15], [1.539, 3.39, -10.112], [-1.58, 8.481, -10.027], [1.53, 8.466, -9.986], [0.074, 2.315, -9.955], [-4.568, 8.479, -9.951], [-1.582, 6.588, -9.528], [0.054, 0.452, -9.487], [1.518, 6.605, -9.45], [-4.56, 6.616, -9.384], [-1.533, 4.676, -8.934], [-2.993, 10.828, -8.905], [-4.553, 4.651, -8.848], [1.512, 4.719, -8.81], [-0.025, 6.76, -8.147], [-3.033, 6.75, -8.15], [-6.072, 6.755, -8.137], [3.058, 6.756, -8.097], [-0.003, 4.858, -7.419], [-3.041, 4.803, -7.431], [-1.512, 10.937, -7.42], [3.034, 4.868, -7.4], [-4.556, 9.063, -7.191], [-1.518, 9.032, -7.194], [-0.001, 2.94, -7.184], [-3.037, 2.903, -7.184], [-0.001, 8.065, -6.792], [-3.041, 8.088, -6.793], [-1.509, 1.956, -6.781], [-6.08, 8.104, -6.79], [-3.026, 11.307, -6.293], [-4.553, 5.19, -6.293], [1.512, 5.214, -6.271], [-1.53, 5.186, -6.302], [-0.003, 7.603, -5.045], [-1.516, 1.478, -5.039], [-3.041, 7.604, -5.052], [-6.077, 7.606, -5.053], [-3.038, 10.878, -4.484], [-4.557, 4.751, -4.484], [1.519, 4.751, -4.484], [-1.519, 4.751, -4.484], [0.0, 3.757, -4.196], [-4.557, 9.885, -4.196], [-3.038, 3.757, -4.196], [-1.519, 9.885, -4.196], [0.0, 1.848, -3.866], [-4.557, 7.976, -3.866], [1.519, 7.976, -3.866], [-1.519, 7.976, -3.866], [-3.038, 12.213, -3.178], [-4.557, 6.085, -3.178], [1.519, 6.085, -3.178], [-1.519, 6.085, -3.178], [0.0, 8.141, -2.462], [-1.519, 2.013, -2.462], [-3.038, 8.141, -2.462], [-6.076, 8.141, -2.462], [0.0, 6.251, -1.775], [3.038, 6.251, -1.775], [-3.038, 6.251, -1.775], [-6.076, 6.251, -1.775], [0.0, 4.341, -1.445], [3.038, 4.341, -1.445], [-3.038, 4.341, -1.445], [-1.519, 10.469, -1.445], [0.0, 9.476, -1.156], [-1.519, 3.348, -1.156], [-3.038, 9.476, -1.156], [1.519, 3.348, -1.156], [0.0, 0.476, -0.616], [-4.557, 6.604, -0.616], [1.519, 6.604, -0.616], [-1.519, 6.604, -0.616], [0.0, 9.008, 0.616], [-1.519, 2.88, 0.616], [-3.038, 9.008, 0.616], [1.519, 2.88, 0.616], [0.0, 0.008, 1.156], [-4.557, 6.136, 1.156], [1.519, 6.136, 1.156], [-1.519, 6.136, 1.156], [0.0, 5.143, 1.445], [3.038, 5.143, 1.445], [-3.038, 5.143, 1.445], [-6.076, 5.143, 1.445], [0.0, 3.233, 1.775], [-4.557, 9.361, 1.775], [-3.038, 3.233, 1.775], [-1.519, 9.361, 1.775], [0.0, 1.343, 2.462], [-4.557, 7.471, 2.462], [1.519, 7.471, 2.462], [-1.519, 7.471, 2.462], [0.0, 9.527, 3.178], [-1.519, 3.399, 3.178], [-3.038, 9.527, 3.178], [1.519, 3.399, 3.178], [0.0, 7.636, 3.866], [-1.519, 1.509, 3.866], [-3.038, 7.636, 3.866], [-6.076, 7.636, 3.866], [0.0, 5.727, 4.196], [3.038, 5.727, 4.196], [-3.038, 5.727, 4.196], [-6.076, 5.727, 4.196], [-4.557, 4.734, 4.484], [-1.519, 4.734, 4.484], [-3.038, 10.861, 4.484], [1.519, 4.734, 4.484], [0.001, 1.878, 5.052], [-4.563, 8.01, 5.047], [1.522, 8.008, 5.05], [-1.517, 8.006, 5.052], [-4.553, 4.287, 6.294], [-1.521, 4.292, 6.288], [-3.037, 10.394, 6.276], [1.514, 4.312, 6.302], [0.009, 1.377, 6.786], [1.525, 7.523, 6.788], [-4.568, 7.537, 6.791], [-1.518, 7.547, 6.802], [-3.043, 6.577, 7.173], [3.041, 6.548, 7.187], [0.003, 6.58, 7.197], [-6.073, 6.538, 7.185], [-3.038, 4.676, 7.412], [-0.006, 4.678, 7.418], [3.044, 4.619, 7.415], [-1.52, 10.745, 7.413], [0.007, 2.736, 8.119], [-3.047, 2.741, 8.131], [-4.581, 8.855, 8.132], [-1.501, 8.854, 8.16], [-1.505, 4.836, 8.836], [-3.04, 10.889, 8.828], [-4.548, 4.794, 8.901], [1.484, 4.791, 8.937], [-1.511, 2.875, 9.347], [-3.041, 9.008, 9.479], [1.455, 2.908, 9.508], [0.057, 9.038, 9.536], [3.042, 7.148, 9.917], [-3.036, 7.125, 9.934], [-6.144, 7.164, 9.941], [0.041, 7.163, 10.034], [-3.069, 12.239, 10.11], [-4.588, 6.191, 10.121], [-1.498, 6.159, 10.164], [1.538, 6.144, 10.218], [-4.606, 9.266, 10.675], [-1.463, 9.291, 10.726], [-2.906, 3.32, 10.735], [-0.158, 3.269, 10.787], [-3.094, 11.213, 11.652], [-4.918, 5.637, 11.895], [-1.388, 5.51, 11.928], [-1.561, 3.644, 11.976], [1.9, 5.62, 11.981], [-1.533, 10.315, 12.234], [2.862, 3.993, 12.298], [-3.04, 7.374, 12.741], [-5.753, 8.536, 13.164], [-4.694, 6.908, 13.391], [0.701, 8.698, 13.474], [-0.037, 2.002, 13.541], [2.315, 6.651, 13.622], [-1.474, 6.659, 13.643], [-3.034, 9.087, 13.913], [-2.99, 11.603, 14.639], [0.448, 5.032, 14.726], [-3.459, 5.019, 14.733], [2.291, 3.176, 15.245], [-1.635, 3.268, 15.298], [-1.044, 9.518, 15.365], [0.694, 7.514, 15.753], [-3.289, 7.578, 15.875], [0.176, 1.508, 16.023], [-5.46, 5.967, 16.49], [2.59, 5.882, 16.542], [-1.446, 5.88, 16.578], [-3.101, 10.16, 17.042], [0.438, 4.025, 17.15], [-3.606, 4.021, 17.132], [-1.213, 8.232, 17.711], [-5.247, 8.261, 17.724], [-1.791, 2.095, 17.721], [-7.464, 6.278, 18.422], [0.636, 6.296, 18.407], [-3.424, 6.28, 18.42], [-1.052, 10.513, 18.98], [2.515, 4.396, 19.01], [-1.564, 4.373, 19.018], [-3.194, 8.853, 19.716], [0.347, 2.715, 19.725], [0.836, 8.852, 19.743], [-5.371, 7.022, 20.089], [2.729, 7.028, 20.088], [-1.322, 7.013, 20.084], [-2.998, 11.28, 20.901], [0.557, 5.153, 20.892], [-3.519, 5.156, 20.898], [-1.141, 9.411, 21.685], [2.414, 3.284, 21.681], [-1.637, 3.297, 21.663], [0.235, 1.468, 22.075], [0.755, 7.59, 22.044], [-3.304, 7.589, 22.043], [-5.49, 5.912, 22.789], [2.668, 5.935, 22.772], [-1.4, 5.91, 22.754], [-3.102, 10.103, 23.398], [0.467, 4.019, 23.399], [-3.596, 4.008, 23.382], [-1.157, 8.156, 24.04], [-5.259, 8.172, 24.055], [-1.7, 2.141, 24.046]]}, "structure_relaxed_in_r2scan": {"lattice_angstrom": [[4.557, 6.128, 0.0], [-7.596, 6.128, 0.0], [2.844, -2.042, 40.298]], "species": ["Ga", "Ga", "Ga", "Ti", "Ti", "Ti", "Ga", "Ga", "Ga", "Ti", "Ti", "Ti", "Ga", "Ga", "O", "Ti", "Ti", "Ti", "O", "O", "O", "O", "O", "O", "O", "O", "Ga", "Ga", "Ga", "Ga", "O", "O", "O", "O", "Ga", "Ga", "Ga", "Ga", "O", "O", "O", "O", "O", "O", "O", "O", "Ga", "Ga", "Ga", "Ga", "O", "O", "O", "O", "Ga", "Ga", "Ga", "Ga", "O", "O", "O", "O", "O", "O", "O", "O", "Ga", "Ga", "Ga", "Ga", "O", "O", "O", "O", "Ga", "Ga", "Ga", "Ga", "O", "O", "O", "O", "O", "O", "O", "O", "Ga", "Ga", "Ga", "Ga", "O", "O", "O", "O", "Ga", "Ga", "Ga", "Ga", "O", "O", "O", "O", "O", "O", "O", "O", "Ga", "Ga", "Ga", "Ga", "O", "O", "O", "O", "Ga", "Ga", "Ga", "Ga", "O", "O", "O", "O", "O", "O", "O", "O", "Ga", "Ga", "Ga", "Ga", "O", "O", "O", "O", "Ga", "Ga", "Ga", "Ga", "O", "O", "O", "O", "O", "O", "O", "O", "Ga", "Ga", "Ga", "Ga", "O", "O", "O", "O", "Ga", "Ga", "Ga", "Ga", "O", "O", "O", "O", "O", "O", "O", "O", "Ga", "Ga", "Ga", "Ga", "O", "O", "O", "O", "Ga", "Ga", "Ga", "Ga", "O", "O", "O", "O", "O", "O", "O", "Ti", "O", "Ti", "Ti", "O", "O", "Ti", "Ga", "Ga", "Ti", "Ti", "Ga", "Ga", "Ga", "Ga", "Ti", "Ti", "Ti", "Ga", "Ga", "Ga", "Ti", "Ti", "Ti", "Ga", "Ga", "Ga", "Ga", "Ga", "Ga", "Ga", "Ga", "Ga", "Ti", "Ti", "Ti", "Ga", "Ga", "Ga", "Ti", "Ti", "Ti", "Ga", "Ga", "Ga", "Ti", "Ti", "Ti", "Ga", "Ga", "Ga", "Ti", "Ti", "Ti", "Ga", "Ga", "Ga", "Ga", "Ga", "Ga"], "cartesian_positions_angstrom": [[-2.103, 8.358, -15.678], [1.306, 2.198, -15.719], [1.762, 8.302, -15.534], [3.664, 6.379, -15.029], [-0.246, 6.355, -15.029], [-4.268, 6.535, -14.99], [1.568, 4.56, -14.338], [-2.449, 4.816, -14.342], [-1.845, 11.153, -14.318], [-0.769, 2.814, -13.817], [-0.162, 9.277, -13.784], [-3.66, 9.317, -13.716], [-2.05, 7.302, -13.293], [-5.959, 7.845, -13.322], [-1.178, 1.038, -13.162], [3.062, 5.548, -12.306], [-0.151, 5.323, -12.23], [-4.5, 5.812, -12.053], [-1.187, 3.801, -11.952], [-3.43, 10.153, -11.885], [-4.497, 3.905, -11.908], [1.482, 4.543, -11.61], [-5.906, 6.159, -10.729], [-3.164, 6.201, -10.713], [-0.07, 6.362, -10.662], [3.091, 6.316, -10.564], [-3.068, 9.51, -10.211], [-1.482, 3.272, -10.19], [-0.014, 9.438, -10.152], [1.54, 3.4, -10.16], [-1.575, 8.496, -9.951], [1.527, 8.476, -9.927], [0.078, 2.339, -9.891], [-4.572, 8.502, -9.876], [-1.598, 6.584, -9.56], [0.105, 0.439, -9.567], [1.521, 6.59, -9.482], [-4.56, 6.617, -9.393], [-1.532, 4.665, -8.895], [-3.003, 10.82, -8.854], [-4.554, 4.633, -8.801], [1.511, 4.702, -8.792], [-0.025, 6.75, -8.115], [-3.037, 6.743, -8.111], [-6.064, 6.749, -8.099], [3.041, 6.75, -8.068], [-0.004, 4.862, -7.437], [-3.039, 4.808, -7.44], [-1.515, 10.947, -7.427], [3.038, 4.883, -7.423], [-4.554, 9.079, -7.109], [-1.519, 9.047, -7.105], [-0.006, 2.951, -7.104], [-3.039, 2.918, -7.098], [-0.0, 8.058, -6.797], [-3.042, 8.084, -6.794], [-1.513, 1.946, -6.787], [-6.081, 8.105, -6.798], [-3.027, 11.318, -6.266], [-4.554, 5.198, -6.266], [1.511, 5.211, -6.252], [-1.53, 5.19, -6.277], [-0.002, 7.615, -5.019], [-1.516, 1.491, -5.013], [-3.04, 7.616, -5.024], [-6.076, 7.624, -5.029], [-3.038, 10.878, -4.484], [-4.557, 4.751, -4.484], [1.519, 4.751, -4.484], [-1.519, 4.751, -4.484], [0.0, 3.757, -4.196], [-4.557, 9.885, -4.196], [-3.038, 3.757, -4.196], [-1.519, 9.885, -4.196], [0.0, 1.848, -3.866], [-4.557, 7.976, -3.866], [1.519, 7.976, -3.866], [-1.519, 7.976, -3.866], [-3.038, 12.213, -3.178], [-4.557, 6.085, -3.178], [1.519, 6.085, -3.178], [-1.519, 6.085, -3.178], [0.0, 8.141, -2.462], [-1.519, 2.013, -2.462], [-3.038, 8.141, -2.462], [-6.076, 8.141, -2.462], [0.0, 6.251, -1.775], [3.038, 6.251, -1.775], [-3.038, 6.251, -1.775], [-6.076, 6.251, -1.775], [0.0, 4.341, -1.445], [3.038, 4.341, -1.445], [-3.038, 4.341, -1.445], [-1.519, 10.469, -1.445], [0.0, 9.476, -1.156], [-1.519, 3.348, -1.156], [-3.038, 9.476, -1.156], [1.519, 3.348, -1.156], [0.0, 0.476, -0.616], [-4.557, 6.604, -0.616], [1.519, 6.604, -0.616], [-1.519, 6.604, -0.616], [0.0, 9.008, 0.616], [-1.519, 2.88, 0.616], [-3.038, 9.008, 0.616], [1.519, 2.88, 0.616], [0.0, 0.008, 1.156], [-4.557, 6.136, 1.156], [1.519, 6.136, 1.156], [-1.519, 6.136, 1.156], [0.0, 5.143, 1.445], [3.038, 5.143, 1.445], [-3.038, 5.143, 1.445], [-6.076, 5.143, 1.445], [0.0, 3.233, 1.775], [-4.557, 9.361, 1.775], [-3.038, 3.233, 1.775], [-1.519, 9.361, 1.775], [0.0, 1.343, 2.462], [-4.557, 7.471, 2.462], [1.519, 7.471, 2.462], [-1.519, 7.471, 2.462], [0.0, 9.527, 3.178], [-1.519, 3.399, 3.178], [-3.038, 9.527, 3.178], [1.519, 3.399, 3.178], [0.0, 7.636, 3.866], [-1.519, 1.509, 3.866], [-3.038, 7.636, 3.866], [-6.076, 7.636, 3.866], [0.0, 5.727, 4.196], [3.038, 5.727, 4.196], [-3.038, 5.727, 4.196], [-6.076, 5.727, 4.196], [-4.557, 4.734, 4.484], [-1.519, 4.734, 4.484], [-3.038, 10.861, 4.484], [1.519, 4.734, 4.484], [0.0, 1.862, 5.026], [-4.563, 7.996, 5.02], [1.521, 7.99, 5.021], [-1.516, 7.991, 5.024], [-4.554, 4.279, 6.266], [-1.519, 4.28, 6.257], [-3.034, 10.385, 6.25], [1.514, 4.299, 6.276], [0.008, 1.379, 6.793], [1.525, 7.516, 6.788], [-4.566, 7.545, 6.798], [-1.52, 7.544, 6.803], [-3.044, 6.557, 7.086], [3.041, 6.524, 7.104], [0.002, 6.556, 7.114], [-6.071, 6.525, 7.1], [-3.039, 4.661, 7.413], [-0.003, 4.656, 7.427], [3.043, 4.596, 7.43], [-1.52, 10.733, 7.424], [-0.005, 2.738, 8.087], [-3.047, 2.74, 8.081], [-4.564, 8.86, 8.104], [-1.499, 8.85, 8.129], [-1.517, 4.845, 8.778], [-3.036, 10.897, 8.786], [-4.558, 4.806, 8.862], [1.483, 4.788, 8.909], [-1.518, 2.865, 9.356], [-3.06, 9.019, 9.519], [1.414, 2.93, 9.616], [0.059, 9.029, 9.552], [3.026, 7.115, 9.839], [-3.043, 7.113, 9.879], [-6.149, 7.157, 9.86], [0.039, 7.131, 9.97], [-3.071, 12.245, 10.095], [-4.599, 6.199, 10.118], [-1.506, 6.152, 10.13], [1.535, 6.124, 10.246], [-4.609, 9.276, 10.667], [-1.467, 9.283, 10.686], [-2.922, 3.295, 10.637], [-0.186, 3.256, 10.727], [-3.064, 11.201, 11.588], [-4.956, 5.68, 11.871], [-1.428, 5.488, 11.861], [-1.645, 3.613, 12.031], [1.916, 5.625, 11.986], [-1.511, 10.291, 12.25], [2.97, 4.043, 12.363], [-3.068, 7.383, 12.749], [-5.711, 8.584, 13.177], [-4.731, 6.882, 13.403], [0.705, 8.756, 13.517], [-0.02, 2.072, 13.528], [2.333, 6.641, 13.654], [-1.578, 6.492, 13.58], [-2.955, 9.045, 13.946], [-3.018, 11.564, 14.595], [0.424, 5.053, 14.727], [-3.454, 5.047, 14.774], [2.273, 3.145, 15.226], [-1.633, 3.288, 15.367], [-0.975, 9.543, 15.439], [0.686, 7.506, 15.741], [-3.299, 7.588, 15.911], [0.162, 1.464, 16.003], [-5.45, 5.978, 16.549], [2.555, 5.862, 16.556], [-1.426, 5.9, 16.644], [-3.091, 10.169, 17.058], [0.447, 4.008, 17.167], [-3.569, 4.014, 17.184], [-1.214, 8.228, 17.741], [-5.254, 8.256, 17.739], [-1.797, 2.057, 17.744], [-7.474, 6.249, 18.44], [0.641, 6.27, 18.451], [-3.415, 6.26, 18.468], [-1.04, 10.492, 19.002], [2.526, 4.372, 19.019], [-1.546, 4.34, 19.031], [-3.185, 8.849, 19.739], [0.365, 2.718, 19.755], [0.854, 8.861, 19.783], [-5.384, 6.997, 20.1], [2.734, 7.02, 20.114], [-1.318, 7.008, 20.1], [-3.006, 11.275, 20.905], [0.558, 5.149, 20.9], [-3.516, 5.145, 20.917], [-1.134, 9.416, 21.691], [2.43, 3.291, 21.695], [-1.617, 3.305, 21.681], [0.23, 1.462, 22.072], [0.757, 7.581, 22.05], [-3.315, 7.571, 22.034], [-5.504, 5.926, 22.795], [2.677, 5.956, 22.798], [-1.396, 5.929, 22.762], [-3.083, 10.122, 23.406], [0.484, 4.045, 23.391], [-3.594, 4.02, 23.401], [-1.165, 8.176, 24.046], [-5.297, 8.173, 24.059], [-1.716, 2.154, 24.06]]}}], "notes_on_the_results": {"notes": ["in cells 1, 2, 3 and 4 one or more of the contact's atoms have at least four O neighbours, as in their oxide, which the mixed layer's thickness can miss; the barrier is that of this reacted interface", "at electron barriers under 0.31 eV the Fermi level is inside r²SCAN's own conduction band, whose electrons may hold the barrier up", "in 1 of its 4 cells the two crystals have mixed, so the interface isn't abrupt: the barrier there is that of the mixed layer found, and not of the contact's own crystal and face, and the interface energy includes the heat of that reaction, as far as this thin cell and short search let it go", "the search could add or remove atoms at the chemical potentials given, as if from a reservoir, and the interface energy includes what that gained; had the two crystals been their only source, with pure elements left over, the same cells would give 0.54 J/m², or less if those elements reacted in turn", "the valence edge is the highest level on the k-mesh, without spin–orbit coupling, so the gap and the hole barrier may be a little over this method's converged values"]}, "run_times": ["structure search with the learned potential PET-MAD, 6 runs (171 to 256 atoms): 801 to 1,486 s each on 16 vCPUs (AMD EPYC).", "r²SCAN relaxation, 4 runs (171 to 245 atoms): 204 to 389 s each on 16 vCPUs (Intel Xeon).", "r²SCAN single point (240 atoms): 1,135 s on 16 vCPUs (Intel Xeon).", "r²SCAN single point, 2 runs (171 to 172 atoms): 286 to 414 s each on 16 vCPUs (Intel Xeon).", "r²SCAN single point (245 atoms): 398 s on 60 vCPUs (Intel Xeon)."]}